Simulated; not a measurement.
{"series": "A molecule breaks one of a surface atom's bonds (the proton's relay: none; the surface: α-quartz SiO₂(0001) with 9.7 geminal silanols per nm²; the site: 1; the bond: to OH; the atom's end groups: F(OH); the atom's bonds to the solid: 2)", "what_changes": "the etchant", "about": "These values are gathered from the members' own records, and the series may have further members that aren't given here. A pair of members is compared in the methods that have both. The methods disagree on it if two put it in opposite orders, each by more than any stated margin, and it's otherwise too close to tell if one is within that margin. Signs are counted likewise. A percentage is null where the mean size is within the margin. Agreement between methods doesn't show that they're right.", "quantities": [{"quantity": "the barrier from the lowest earlier minimum on the surface to the saddle, in eV", "methods_and_checks": ["Plane-wave PAW DFT on slabs in VASP 6.6.1, with no zero-point terms. A learned potential proposed the structures, r²SCAN+rVV10 converged them, and any other method is a single point on those. Where 17 saddles from the same search were set against experiments, mostly for small molecules on silicon and metals, r²SCAN+rVV10's energy from the gas was off by 0.38 eV on average (70% of their mean size), and too low in 16. Against seven measured activation energies of eliminations from silanes, halodisilanes and germanes in the gas, r²SCAN+rVV10 with zero-point terms was off by 0.18 eV on average (8%), and missed our mark on the changes between like reactions (0.28 eV off, or about 100% of their mean size). On those molecules ωB97M-V (7%) and CCSD(T) (5%) met our marks. The highest step of one atom's removal didn't predict the measured activation energies of eight whole etches of Si and SiO₂, and missed our mark. Three of those, all by halogens or their atoms, had a stage for which no path to a stable product was found, and the other five were off by 0.8 eV on average (about 80%). These checks, and any counts of repeated searches, are from calculations in our DFT code, another code. The quickest 26 of 28 steps that were searched afresh in both codes had the same sort of outcome, though in one a search found only a part of the path. Their r²SCAN+rVV10 barriers and other energies differed by a mean 0.018 eV (under 2%), and by at most 0.05 eV but for two reaction energies (0.13 and 0.28 eV), whose searches probably found different products. The other 2 weren't compared. RPBE has no dispersion term, so can put a state that dispersion binds, as it does a large adsorbed molecule, far too high. The methods' agreement is therefore also counted without it. A value “on a cluster” is a hybrid's on the slab, corrected to the named method on a cluster that is cut from it, and so isn't independent of that hybrid's."], "members": [{"member": "HCl", "r²SCAN+rVV10": 1.1, "CCSD(T) on a cluster": 1.26, "HSE06-D3(BJ)": 1.15, "rev-vdW-DF2": 1.16, "RPBE": 1.51, "ωB97M-V on a cluster": 1.13}, {"member": "HF", "r²SCAN+rVV10": 1.02, "CCSD(T) on a cluster": 1.2, "HSE06-D3(BJ)": 1.12, "rev-vdW-DF2": 0.99, "RPBE": 1.2, "ωB97M-V on a cluster": 1.07}], "agreement": {"margin": 0.03, "all methods but CCSD(T) on a cluster and RPBE and ωB97M-V on a cluster": {"on_each_member's_sign": {"agree": 2, "disagree": 0}, "on_each_pair's_order": {"agree": 0, "disagree": 0, "too_close_to_tell": 1}}, "all methods": {"on_each_member's_sign": {"agree": 2, "disagree": 0}, "on_each_pair's_order": {"agree": 0, "disagree": 0, "too_close_to_tell": 1}}, "HSE06-D3(BJ) against r²SCAN+rVV10": {"on_each_member's_sign": {"agree": 2, "disagree": 0}, "on_each_pair's_order": {"agree": 0, "disagree": 0, "too_close_to_tell": 1}, "mean_difference": 0.075, "mean_absolute_difference_as_percent_of_the_mean_size": 7.1, "mean_absolute_difference_in_changes_between_members_as_percent_of_their_mean_size": 62.5}, "rev-vdW-DF2 against r²SCAN+rVV10": {"on_each_member's_sign": {"agree": 2, "disagree": 0}, "on_each_pair's_order": {"agree": 1, "disagree": 0}, "mean_difference": 0.015, "mean_absolute_difference_as_percent_of_the_mean_size": 4.2, "mean_absolute_difference_in_changes_between_members_as_percent_of_their_mean_size": 112.5}, "CCSD(T) on a cluster against r²SCAN+rVV10": {"on_each_member's_sign": {"agree": 2, "disagree": 0}, "on_each_pair's_order": {"agree": 1, "disagree": 0}, "mean_difference": 0.17, "mean_absolute_difference_as_percent_of_the_mean_size": 16.0, "mean_absolute_difference_in_changes_between_members_as_percent_of_their_mean_size": 25.0}, "RPBE against r²SCAN+rVV10": {"on_each_member's_sign": {"agree": 2, "disagree": 0}, "on_each_pair's_order": {"agree": 1, "disagree": 0}, "mean_difference": 0.295, "mean_absolute_difference_as_percent_of_the_mean_size": 27.8, "mean_absolute_difference_in_changes_between_members_as_percent_of_their_mean_size": 287.5}, "ωB97M-V on a cluster against r²SCAN+rVV10": {"on_each_member's_sign": {"agree": 2, "disagree": 0}, "on_each_pair's_order": {"agree": 1, "disagree": 0}, "mean_difference": 0.04, "mean_absolute_difference_as_percent_of_the_mean_size": 3.8, "mean_absolute_difference_in_changes_between_members_as_percent_of_their_mean_size": 25.0}}}, {"quantity": "the largest rise on the whole way from the reactants to the products, any desorption included, in eV", "methods_and_checks": ["Plane-wave PAW DFT on slabs in VASP 6.6.1, with no zero-point terms. A learned potential proposed the structures, r²SCAN+rVV10 converged them, and any other method is a single point on those. Where 17 saddles from the same search were set against experiments, mostly for small molecules on silicon and metals, r²SCAN+rVV10's energy from the gas was off by 0.38 eV on average (70% of their mean size), and too low in 16. Against seven measured activation energies of eliminations from silanes, halodisilanes and germanes in the gas, r²SCAN+rVV10 with zero-point terms was off by 0.18 eV on average (8%), and missed our mark on the changes between like reactions (0.28 eV off, or about 100% of their mean size). On those molecules ωB97M-V (7%) and CCSD(T) (5%) met our marks. The highest step of one atom's removal didn't predict the measured activation energies of eight whole etches of Si and SiO₂, and missed our mark. Three of those, all by halogens or their atoms, had a stage for which no path to a stable product was found, and the other five were off by 0.8 eV on average (about 80%). These checks, and any counts of repeated searches, are from calculations in our DFT code, another code. The quickest 26 of 28 steps that were searched afresh in both codes had the same sort of outcome, though in one a search found only a part of the path. Their r²SCAN+rVV10 barriers and other energies differed by a mean 0.018 eV (under 2%), and by at most 0.05 eV but for two reaction energies (0.13 and 0.28 eV), whose searches probably found different products. The other 2 weren't compared. RPBE has no dispersion term, so can put a state that dispersion binds, as it does a large adsorbed molecule, far too high. The methods' agreement is therefore also counted without it. A value “on a cluster” is a hybrid's on the slab, corrected to the named method on a cluster that is cut from it, and so isn't independent of that hybrid's."], "members": [{"member": "HCl", "r²SCAN+rVV10": 1.1, "CCSD(T) on a cluster": 1.26, "HSE06-D3(BJ)": 1.15, "rev-vdW-DF2": 1.16, "RPBE": 1.51, "ωB97M-V on a cluster": 1.13}, {"member": "HF", "r²SCAN+rVV10": 1.02, "CCSD(T) on a cluster": 1.2, "HSE06-D3(BJ)": 1.12, "rev-vdW-DF2": 0.99, "RPBE": 1.2, "ωB97M-V on a cluster": 1.07}], "agreement": {"margin": 0.03, "all methods but CCSD(T) on a cluster and RPBE and ωB97M-V on a cluster": {"on_each_member's_sign": {"agree": 2, "disagree": 0}, "on_each_pair's_order": {"agree": 0, "disagree": 0, "too_close_to_tell": 1}}, "all methods": {"on_each_member's_sign": {"agree": 2, "disagree": 0}, "on_each_pair's_order": {"agree": 0, "disagree": 0, "too_close_to_tell": 1}}, "HSE06-D3(BJ) against r²SCAN+rVV10": {"on_each_member's_sign": {"agree": 2, "disagree": 0}, "on_each_pair's_order": {"agree": 0, "disagree": 0, "too_close_to_tell": 1}, "mean_difference": 0.075, "mean_absolute_difference_as_percent_of_the_mean_size": 7.1, "mean_absolute_difference_in_changes_between_members_as_percent_of_their_mean_size": 62.5}, "rev-vdW-DF2 against r²SCAN+rVV10": {"on_each_member's_sign": {"agree": 2, "disagree": 0}, "on_each_pair's_order": {"agree": 1, "disagree": 0}, "mean_difference": 0.015, "mean_absolute_difference_as_percent_of_the_mean_size": 4.2, "mean_absolute_difference_in_changes_between_members_as_percent_of_their_mean_size": 112.5}, "CCSD(T) on a cluster against r²SCAN+rVV10": {"on_each_member's_sign": {"agree": 2, "disagree": 0}, "on_each_pair's_order": {"agree": 1, "disagree": 0}, "mean_difference": 0.17, "mean_absolute_difference_as_percent_of_the_mean_size": 16.0, "mean_absolute_difference_in_changes_between_members_as_percent_of_their_mean_size": 25.0}, "RPBE against r²SCAN+rVV10": {"on_each_member's_sign": {"agree": 2, "disagree": 0}, "on_each_pair's_order": {"agree": 1, "disagree": 0}, "mean_difference": 0.295, "mean_absolute_difference_as_percent_of_the_mean_size": 27.8, "mean_absolute_difference_in_changes_between_members_as_percent_of_their_mean_size": 287.5}, "ωB97M-V on a cluster against r²SCAN+rVV10": {"on_each_member's_sign": {"agree": 2, "disagree": 0}, "on_each_pair's_order": {"agree": 1, "disagree": 0}, "mean_difference": 0.04, "mean_absolute_difference_as_percent_of_the_mean_size": 3.8, "mean_absolute_difference_in_changes_between_members_as_percent_of_their_mean_size": 25.0}}}, {"quantity": "the saddle's energy from the gas, in eV", "methods_and_checks": ["Plane-wave PAW DFT on slabs in VASP 6.6.1, with no zero-point terms. A learned potential proposed the structures, r²SCAN+rVV10 converged them, and any other method is a single point on those. Where 17 saddles from the same search were set against experiments, mostly for small molecules on silicon and metals, r²SCAN+rVV10's energy from the gas was off by 0.38 eV on average (70% of their mean size), and too low in 16. Against seven measured activation energies of eliminations from silanes, halodisilanes and germanes in the gas, r²SCAN+rVV10 with zero-point terms was off by 0.18 eV on average (8%), and missed our mark on the changes between like reactions (0.28 eV off, or about 100% of their mean size). On those molecules ωB97M-V (7%) and CCSD(T) (5%) met our marks. The highest step of one atom's removal didn't predict the measured activation energies of eight whole etches of Si and SiO₂, and missed our mark. Three of those, all by halogens or their atoms, had a stage for which no path to a stable product was found, and the other five were off by 0.8 eV on average (about 80%). These checks, and any counts of repeated searches, are from calculations in our DFT code, another code. The quickest 26 of 28 steps that were searched afresh in both codes had the same sort of outcome, though in one a search found only a part of the path. Their r²SCAN+rVV10 barriers and other energies differed by a mean 0.018 eV (under 2%), and by at most 0.05 eV but for two reaction energies (0.13 and 0.28 eV), whose searches probably found different products. The other 2 weren't compared. RPBE has no dispersion term, so can put a state that dispersion binds, as it does a large adsorbed molecule, far too high. The methods' agreement is therefore also counted without it. A value “on a cluster” is a hybrid's on the slab, corrected to the named method on a cluster that is cut from it, and so isn't independent of that hybrid's."], "members": [{"member": "HCl", "r²SCAN+rVV10": 0.8, "CCSD(T) on a cluster": 1.02, "HSE06-D3(BJ)": 0.85, "rev-vdW-DF2": 0.87, "RPBE": 1.49, "ωB97M-V on a cluster": 0.88}, {"member": "HF", "r²SCAN+rVV10": 0.46, "CCSD(T) on a cluster": 0.73, "HSE06-D3(BJ)": 0.6, "rev-vdW-DF2": 0.45, "RPBE": 0.92, "ωB97M-V on a cluster": 0.57}], "agreement": {"margin": 0.03, "all methods but CCSD(T) on a cluster and RPBE and ωB97M-V on a cluster": {"on_each_member's_sign": {"agree": 2, "disagree": 0}, "on_each_pair's_order": {"agree": 1, "disagree": 0}}, "all methods": {"on_each_member's_sign": {"agree": 2, "disagree": 0}, "on_each_pair's_order": {"agree": 1, "disagree": 0}}, "HSE06-D3(BJ) against r²SCAN+rVV10": {"on_each_member's_sign": {"agree": 2, "disagree": 0}, "on_each_pair's_order": {"agree": 1, "disagree": 0}, "mean_difference": 0.095, "mean_absolute_difference_as_percent_of_the_mean_size": 15.1, "mean_absolute_difference_in_changes_between_members_as_percent_of_their_mean_size": 26.5}, "rev-vdW-DF2 against r²SCAN+rVV10": {"on_each_member's_sign": {"agree": 2, "disagree": 0}, "on_each_pair's_order": {"agree": 1, "disagree": 0}, "mean_difference": 0.03, "mean_absolute_difference_as_percent_of_the_mean_size": 6.3, "mean_absolute_difference_in_changes_between_members_as_percent_of_their_mean_size": 23.5}, "CCSD(T) on a cluster against r²SCAN+rVV10": {"on_each_member's_sign": {"agree": 2, "disagree": 0}, "on_each_pair's_order": {"agree": 1, "disagree": 0}, "mean_difference": 0.245, "mean_absolute_difference_as_percent_of_the_mean_size": 38.9, "mean_absolute_difference_in_changes_between_members_as_percent_of_their_mean_size": 14.7}, "RPBE against r²SCAN+rVV10": {"on_each_member's_sign": {"agree": 2, "disagree": 0}, "on_each_pair's_order": {"agree": 1, "disagree": 0}, "mean_difference": 0.575, "mean_absolute_difference_as_percent_of_the_mean_size": 91.3, "mean_absolute_difference_in_changes_between_members_as_percent_of_their_mean_size": 67.6}, "ωB97M-V on a cluster against r²SCAN+rVV10": {"on_each_member's_sign": {"agree": 2, "disagree": 0}, "on_each_pair's_order": {"agree": 1, "disagree": 0}, "mean_difference": 0.095, "mean_absolute_difference_as_percent_of_the_mean_size": 15.1, "mean_absolute_difference_in_changes_between_members_as_percent_of_their_mean_size": 8.8}}}, {"quantity": "the adsorption energy, in eV", "methods_and_checks": ["Plane-wave PAW DFT on slabs in VASP 6.6.1, with no zero-point terms. A learned potential proposed the structures, r²SCAN+rVV10 converged them, and any other method is a single point on those. Where 17 saddles from the same search were set against experiments, mostly for small molecules on silicon and metals, r²SCAN+rVV10's energy from the gas was off by 0.38 eV on average (70% of their mean size), and too low in 16. Against seven measured activation energies of eliminations from silanes, halodisilanes and germanes in the gas, r²SCAN+rVV10 with zero-point terms was off by 0.18 eV on average (8%), and missed our mark on the changes between like reactions (0.28 eV off, or about 100% of their mean size). On those molecules ωB97M-V (7%) and CCSD(T) (5%) met our marks. The highest step of one atom's removal didn't predict the measured activation energies of eight whole etches of Si and SiO₂, and missed our mark. Three of those, all by halogens or their atoms, had a stage for which no path to a stable product was found, and the other five were off by 0.8 eV on average (about 80%). These checks, and any counts of repeated searches, are from calculations in our DFT code, another code. The quickest 26 of 28 steps that were searched afresh in both codes had the same sort of outcome, though in one a search found only a part of the path. Their r²SCAN+rVV10 barriers and other energies differed by a mean 0.018 eV (under 2%), and by at most 0.05 eV but for two reaction energies (0.13 and 0.28 eV), whose searches probably found different products. The other 2 weren't compared. RPBE has no dispersion term, so can put a state that dispersion binds, as it does a large adsorbed molecule, far too high. The methods' agreement is therefore also counted without it. A value “on a cluster” is a hybrid's on the slab, corrected to the named method on a cluster that is cut from it, and so isn't independent of that hybrid's."], "members": [{"member": "HCl", "r²SCAN+rVV10": -0.3, "CCSD(T) on a cluster": -0.24, "HSE06-D3(BJ)": -0.31, "rev-vdW-DF2": -0.29, "RPBE": -0.02, "ωB97M-V on a cluster": -0.25}, {"member": "HF", "r²SCAN+rVV10": -0.56, "CCSD(T) on a cluster": -0.47, "HSE06-D3(BJ)": -0.53, "rev-vdW-DF2": -0.53, "RPBE": -0.28, "ωB97M-V on a cluster": -0.49}], "agreement": {"margin": 0.03, "all methods but CCSD(T) on a cluster and RPBE and ωB97M-V on a cluster": {"on_each_member's_sign": {"agree": 2, "disagree": 0}, "on_each_pair's_order": {"agree": 1, "disagree": 0}}, "all methods": {"on_each_member's_sign": {"agree": 1, "disagree": 0, "too_close_to_tell": 1}, "on_each_pair's_order": {"agree": 1, "disagree": 0}}, "HSE06-D3(BJ) against r²SCAN+rVV10": {"on_each_member's_sign": {"agree": 2, "disagree": 0}, "on_each_pair's_order": {"agree": 1, "disagree": 0}, "mean_difference": 0.01, "mean_absolute_difference_as_percent_of_the_mean_size": 4.7, "mean_absolute_difference_in_changes_between_members_as_percent_of_their_mean_size": 15.4}, "rev-vdW-DF2 against r²SCAN+rVV10": {"on_each_member's_sign": {"agree": 2, "disagree": 0}, "on_each_pair's_order": {"agree": 1, "disagree": 0}, "mean_difference": 0.02, "mean_absolute_difference_as_percent_of_the_mean_size": 4.7, "mean_absolute_difference_in_changes_between_members_as_percent_of_their_mean_size": 7.7}, "CCSD(T) on a cluster against r²SCAN+rVV10": {"on_each_member's_sign": {"agree": 2, "disagree": 0}, "on_each_pair's_order": {"agree": 1, "disagree": 0}, "mean_difference": 0.075, "mean_absolute_difference_as_percent_of_the_mean_size": 17.4, "mean_absolute_difference_in_changes_between_members_as_percent_of_their_mean_size": 11.5}, "RPBE against r²SCAN+rVV10": {"on_each_member's_sign": {"agree": 1, "disagree": 0, "too_close_to_tell": 1}, "on_each_pair's_order": {"agree": 1, "disagree": 0}, "mean_difference": 0.28, "mean_absolute_difference_as_percent_of_the_mean_size": 65.1, "mean_absolute_difference_in_changes_between_members_as_percent_of_their_mean_size": 0.0}, "ωB97M-V on a cluster against r²SCAN+rVV10": {"on_each_member's_sign": {"agree": 2, "disagree": 0}, "on_each_pair's_order": {"agree": 1, "disagree": 0}, "mean_difference": 0.06, "mean_absolute_difference_as_percent_of_the_mean_size": 14.0, "mean_absolute_difference_in_changes_between_members_as_percent_of_their_mean_size": 7.7}}}, {"quantity": "the reaction energy, in eV", "methods_and_checks": ["Plane-wave PAW DFT on slabs in VASP 6.6.1, with no zero-point terms. A learned potential proposed the structures, r²SCAN+rVV10 converged them, and any other method is a single point on those. Where 17 saddles from the same search were set against experiments, mostly for small molecules on silicon and metals, r²SCAN+rVV10's energy from the gas was off by 0.38 eV on average (70% of their mean size), and too low in 16. Against seven measured activation energies of eliminations from silanes, halodisilanes and germanes in the gas, r²SCAN+rVV10 with zero-point terms was off by 0.18 eV on average (8%), and missed our mark on the changes between like reactions (0.28 eV off, or about 100% of their mean size). On those molecules ωB97M-V (7%) and CCSD(T) (5%) met our marks. The highest step of one atom's removal didn't predict the measured activation energies of eight whole etches of Si and SiO₂, and missed our mark. Three of those, all by halogens or their atoms, had a stage for which no path to a stable product was found, and the other five were off by 0.8 eV on average (about 80%). These checks, and any counts of repeated searches, are from calculations in our DFT code, another code. The quickest 26 of 28 steps that were searched afresh in both codes had the same sort of outcome, though in one a search found only a part of the path. Their r²SCAN+rVV10 barriers and other energies differed by a mean 0.018 eV (under 2%), and by at most 0.05 eV but for two reaction energies (0.13 and 0.28 eV), whose searches probably found different products. The other 2 weren't compared. RPBE has no dispersion term, so can put a state that dispersion binds, as it does a large adsorbed molecule, far too high. The methods' agreement is therefore also counted without it. A value “on a cluster” is a hybrid's on the slab, corrected to the named method on a cluster that is cut from it, and so isn't independent of that hybrid's."], "members": [{"member": "HCl", "r²SCAN+rVV10": 0.66, "CCSD(T) on a cluster": 0.66, "HSE06-D3(BJ)": 0.58, "rev-vdW-DF2": 0.63, "RPBE": 0.67, "ωB97M-V on a cluster": 0.63}, {"member": "HF", "r²SCAN+rVV10": 0.09, "CCSD(T) on a cluster": 0.09, "HSE06-D3(BJ)": 0.12, "rev-vdW-DF2": 0.13, "RPBE": -0.08, "ωB97M-V on a cluster": 0.11}], "agreement": {"margin": 0.03, "all methods but CCSD(T) on a cluster and RPBE and ωB97M-V on a cluster": {"on_each_member's_sign": {"agree": 2, "disagree": 0}, "on_each_pair's_order": {"agree": 1, "disagree": 0}}, "all methods": {"on_each_member's_sign": {"agree": 1, "disagree": 1}, "on_each_pair's_order": {"agree": 1, "disagree": 0}}, "HSE06-D3(BJ) against r²SCAN+rVV10": {"on_each_member's_sign": {"agree": 2, "disagree": 0}, "on_each_pair's_order": {"agree": 1, "disagree": 0}, "mean_difference": -0.025, "mean_absolute_difference_as_percent_of_the_mean_size": 14.7, "mean_absolute_difference_in_changes_between_members_as_percent_of_their_mean_size": 19.3}, "rev-vdW-DF2 against r²SCAN+rVV10": {"on_each_member's_sign": {"agree": 2, "disagree": 0}, "on_each_pair's_order": {"agree": 1, "disagree": 0}, "mean_difference": 0.005, "mean_absolute_difference_as_percent_of_the_mean_size": 9.3, "mean_absolute_difference_in_changes_between_members_as_percent_of_their_mean_size": 12.3}, "CCSD(T) on a cluster against r²SCAN+rVV10": {"on_each_member's_sign": {"agree": 2, "disagree": 0}, "on_each_pair's_order": {"agree": 1, "disagree": 0}, "mean_difference": 0.0, "mean_absolute_difference_as_percent_of_the_mean_size": 0.0, "mean_absolute_difference_in_changes_between_members_as_percent_of_their_mean_size": 0.0}, "RPBE against r²SCAN+rVV10": {"on_each_member's_sign": {"agree": 1, "disagree": 1}, "on_each_pair's_order": {"agree": 1, "disagree": 0}, "mean_difference": -0.08, "mean_absolute_difference_as_percent_of_the_mean_size": 24.0, "mean_absolute_difference_in_changes_between_members_as_percent_of_their_mean_size": 31.6}, "ωB97M-V on a cluster against r²SCAN+rVV10": {"on_each_member's_sign": {"agree": 2, "disagree": 0}, "on_each_pair's_order": {"agree": 1, "disagree": 0}, "mean_difference": -0.005, "mean_absolute_difference_as_percent_of_the_mean_size": 6.7, "mean_absolute_difference_in_changes_between_members_as_percent_of_their_mean_size": 8.8}}}]}